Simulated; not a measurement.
{"material": "an amorphous solid of 100.0% C by atoms, at 2.8 g/cm³", "nominal_atomic_percent": {"C": 100.0}, "how_its_cells_were_made": "Learned potentials (NEPs) cooled 6 melts of about 100 atoms (starting temperature 5000 to 5200 K) at 180 to 730 K/ps, at the stated density. Of several coolings of each, the amorphous one of lowest energy was annealed by the learned potential PET-MAD. The amorphous ones were 3 from NEP89. VASP, in r²SCAN+rVV10 without spin, then relaxed each glass's atoms at 0 K. Springs hindered gas molecules from forming while it was hot. The density is an input. So fast a quench leaves far more dangling bonds than a real film has, and the composition may really crystallise or unmix.", "cell": "Number 2 of 3. One cell's values scatter about the glass's.", "atoms_in_the_cell": {"C": 100}, "structure": {"method": "A learned potential's quench, last relaxed in r²SCAN+rVV10 by our DFT code.", "cubic_cell_side_angstrom": 8.931, "positions_angstrom": {"C": [[0.2, 3.25, 8.24], [4.57, 2.55, 2.4], [1.88, 4.27, 6.36], [7.36, 0.7, 6.34], [6.64, 1.27, 3.39], [3.44, 8.89, 3.02], [3.65, 2.35, 3.45], [6.54, 8.5, 5.47], [7.08, 8.84, 1.31], [3.63, 3.99, 8.44], [3.22, 4.77, 6.93], [5.23, 6.8, 6.79], [3.23, 7.46, 3.03], [2.72, 7.18, 6.87], [6.58, 3.61, 7.84], [7.32, 3.95, 4.87], [7.0, 1.15, 1.97], [1.47, 2.41, 4.96], [3.6, 2.35, 6.79], [0.54, 7.74, 6.23], [6.54, 4.99, 8.47], [0.76, 0.49, 3.65], [3.06, 8.57, 6.94], [1.58, 5.92, 3.99], [7.16, 5.56, 3.09], [8.81, 3.33, 2.32], [6.49, 4.41, 2.19], [4.46, 1.54, 6.14], [3.29, 5.54, 1.35], [5.43, 0.42, 8.41], [8.93, 2.1, 0.37], [8.7, 7.25, 4.98], [1.23, 3.0, 7.12], [3.75, 6.15, 6.51], [1.48, 4.97, 2.98], [0.34, 7.74, 2.18], [3.54, 6.93, 1.77], [6.99, 1.98, 5.78], [8.79, 6.59, 1.41], [7.54, 3.4, 1.86], [0.85, 2.44, 1.63], [6.6, 2.42, 4.41], [4.3, 0.12, 6.35], [6.83, 0.75, 7.92], [5.2, 3.81, 2.66], [5.15, 5.54, 4.51], [5.62, 2.4, 5.74], [7.38, 2.28, 0.96], [0.42, 5.69, 0.62], [0.81, 0.09, 6.71], [4.91, 8.1, 8.83], [5.35, 6.95, 8.26], [2.34, 3.5, 5.09], [0.3, 4.28, 3.18], [0.81, 5.42, 6.29], [0.23, 8.09, 3.6], [4.55, 1.55, 1.4], [6.13, 4.8, 5.6], [3.87, 6.2, 5.02], [6.47, 2.29, 8.67], [2.86, 6.62, 4.16], [5.36, 5.69, 0.05], [8.81, 0.98, 6.28], [5.58, 3.71, 6.56], [7.98, 3.09, 5.97], [6.72, 7.69, 1.99], [6.22, 7.78, 3.25], [0.91, 1.04, 2.3], [6.52, 5.37, 0.98], [0.37, 2.36, 5.97], [8.59, 5.14, 7.32], [2.3, 4.62, 1.83], [4.09, 5.05, 0.33], [2.69, 3.01, 8.91], [6.35, 0.02, 4.0], [8.25, 4.9, 4.05], [7.33, 5.89, 7.54], [3.46, 3.55, 4.2], [0.29, 4.77, 8.63], [7.71, 0.05, 8.89], [4.1, 8.04, 1.03], [2.07, 3.29, 1.2], [3.04, 1.12, 3.73], [2.05, 0.55, 7.25], [0.66, 0.03, 1.42], [5.26, 8.14, 6.11], [5.2, 1.59, 0.14], [4.17, 3.68, 7.07], [1.41, 6.76, 6.65], [7.35, 6.36, 1.74], [4.0, 0.29, 1.77], [0.04, 0.57, 0.24], [1.78, 1.23, 4.36], [4.57, 4.41, 3.73], [0.32, 5.83, 4.85], [7.13, 7.07, 5.23], [6.55, 6.1, 6.31], [2.38, 2.06, 7.58], [6.32, 6.49, 3.97], [7.99, 3.68, 7.31]]}}, "density": {"method": "It's an input.", "g_per_cm3": 2.8}, "pressure": {"method": "The static pressure at that density, in r²SCAN+rVV10 by our DFT code.", "known_error": "It was within 1.5 GPa of VASP's in 19 films. It depends on the quench, and isn't a prediction of a deposited film's stress.", "gpa": 4.1}, "thermal_conductivity": {"method": "Calculated by the harmonic theory of Allen and Feldman, in r²SCAN+rVV10 without spin, by our plane-wave PAW DFT code. That relaxed the cell's atoms again at its volume, to 0.003 eV/Å, and found its force constants by perturbation theory, at 500 eV and the k-point (¼, ¼, ¼). They were interpolated to 4×4×4 wavevectors. The long-ranged forces of the Born charges are left out in this cell, where the filled and empty levels at that k-point, which may be a defect's, lie within 0.5 eV, and the levels there are smeared by 0.05 eV. A mode's diffusivity sums its couplings to the others by the heat flux, and we gave that sum's delta function a Gaussian's standard deviation of 2.8 meV, which is four spacings of the lower half of the modes. The modes have Bose–Einstein statistics, and the structure is frozen at every temperature. Anharmonicity, the long free paths of sound waves, any electrons' heat and a film's interfaces are left out.", "known_error": "It failed its check, and can read far too low. For 17 films of silicon nitride, silicon and carbon at room temperature, it gave a median 0.7 of the measured value, and 0.4 to 1.0 for eight in ten. It told them apart no better than one constant does. Hydrogenated silicon came out at a third of the measured value, and a bulk diamond-like carbon at under a tenth. Three carbon films read 0.8 to 1.5 at room temperature, and 0.4 to 0.9 at 100 K.", "cautions": ["Some of these results are doubtful; see the notes after them."], "at_300_k_w_per_m_k": 1.96, "along_x_y_and_z_at_300_k_w_per_m_k": [1.71, 2.55, 1.62], "by_temperature_w_per_m_k": {"100 K": 0.423, "150 K": 0.823, "200 K": 1.24, "250 K": 1.63, "300 K": 1.96, "400 K": 2.47, "500 K": 2.81, "600 K": 3.04}, "notes_on_the_results": {"cautions": ["In this cell, halving or doubling the Gaussian changes the value at 100 K by 30%."]}}, "notes_on_the_results": {"remarks": ["3 of the 6 melts ended with crystallites or stacked layers, and are left out."]}, "run_times": ["r²SCAN+rVV10 relaxation, perturbation theory and Allen–Feldman sums in our DFT code (100 atoms): 312 s on 16 vCPUs (AMD EPYC)."]}